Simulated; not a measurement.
{"formula": "TiAlGe", "space_group": "Cmcm", "property": "Bader charges", "method": {"name": "r²SCAN, with Bader's analysis of the density", "program": "our DFT code", "known_error": "In our tests on over 100 crystals, our DFT code's and VASP's mean charges of an element differed by 0.01 e in the median, and by about 0.3 e at most, in perchlorates, where our DFT code's match a calculation with all the electrons."}, "notes": ["A Bader charge is not an oxidation state: in a salt it's usually smaller, and in an alloy it also counts how the atoms share the space.", "Our own script averages the atoms' charges, and gives any maximum of the density on a bond between two like atoms of a non-metal or metalloid to those atoms.", "Electrons between the atoms, as in an electride, count as an atom's unless the density has a maximum there."], "structure": {"cell": {"a": 3.762, "b": 13.455, "c": 3.722}, "sites": [["Ti", "4c", 0, 0.0888, 0.25], ["Al", "4c", 0, 0.7508, 0.25], ["Ge", "4c", 0, 0.4248, 0.25]], "relaxed_in": "r²SCAN", "starting_structure": "a calculated one, made by putting other elements into a structure from the Materials Project or the Crystallography Open Database and relaxing it with the learned potential PET-OMat"}, "values": {"mean_charges_e": {"Ti": 1.1, "Al": -0.01, "Ge": -1.09}, "mean_basin_volumes_Å3": {"Ti": 11.3, "Al": 15.5, "Ge": 20.3}}, "ground_state": {"method": "r²SCAN", "program": "our DFT code", "energy_above_hull_meV_per_atom": 46, "magnetic_order": "none"}, "run_times": {"this_property": ["Our DFT code, r²SCAN single point with Bader charges (6 atoms, 896 k-points): 19 s on 4 vCPUs (AMD EPYC)."]}}